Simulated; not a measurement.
{"formula": "Zn2V2O7", "space_group": "C2/m", "property": "core-level binding energy in X-ray photoemission", "of": {"line": "Zn 2p3/2"}, "method": {"name": "HSE06 without the valence electrons' spin–orbit coupling, with a core electron taken out of one atom in a supercell of 55 atoms, and the valence electrons relaxed (ΔSCF)", "program": "dft", "known_error": "In our tests without moments, this calculation in HSE06 put 15 measured lines of elements past Ti too low by 0.4 to 2.8 eV, so only differences between one element's crystals should be set against measurements."}, "notes": ["The hole leaves the supercell charged. The DFT code adds 0.49 eV for its periodic images, with the electrons' permittivity of 4.7 to 5.1 that it gives in r²SCAN.", "Counted from the valence band's top, an energy tells as much of that top as of the atom's charge, and a spectrum that is counted from the Fermi level would lie higher.", "The energies are the calculation's own, with no measured line to set their scale. In the supercell, the DFT code's search for a lower state of the electrons was off. Satellites, vibrations and surfaces are left out.", "The remaining notes are on the crystal's structure and ground state.", "In our tests on thirteen oxides of pentavalent V, the gap in r²SCAN was from 13% narrower than the measured one to 30% wider, and more often wider."], "values": {"binding_energy_from_the_valence_band_top_eV": 1016.14, "counted_from": "the valence band's top"}, "structure": {"cell": {"a": 6.577, "b": 8.435, "c": 4.98, "beta": 105.4}, "sites": [["Zn", "4g", 0, 0.3146, 0], ["V", "4i", 0.2352, 0, 0.4004], ["O", "2c", 0, 0, 0.5], ["O", "4i", 0.4223, 0, 0.7234], ["O", "8j", 0.2223, 0.1672, 0.2091]], "relaxed_in": "r²SCAN", "starting_structure": "a calculated one from the Materials Project"}, "ground_state": {"method": "r²SCAN", "program": "dft", "energy_above_hull_meV_per_atom": 23, "magnetic_order": "none"}, "notes_on_the_results": {"notes": ["The same calculation in plain r²SCAN gives 1022.16 eV. Part of that difference is the core's own, and alike in all of the element's crystals.", "The remaining notes are on the crystal's structure and ground state.", "The crystal lies 23 meV per atom above another structure of this formula, one from the Materials Project in space group C2/c."]}, "run_times": {"this_property": ["HSE06 single point (11 atoms, 30 k-points): 16 s on 16 vCPUs (AMD EPYC).", "r²SCAN DFPT permittivity and Born charges with their ground state (11 atoms, 144 k-points, 288-point k-mesh for the field's response in a reduced basis): 3.3 min on 16 vCPUs (AMD EPYC).", "pydefect, image-charge correction: 2 s on 4 vCPUs (AMD EPYC).", "HSE06 ΔSCF core-level binding energy from a ground state and a spin-polarised core-hole run (55 atoms, 6 k-points): 8.8 min on 16 vCPUs (AMD EPYC).", "r²SCAN single point (11 atoms, 30 k-points): 4 s on 4 vCPUs (AMD EPYC).", "r²SCAN ΔSCF core-level binding energy from a ground state and a spin-polarised core-hole run (55 atoms, 6 k-points): 31 s on 16 vCPUs (AMD EPYC).", "Together these used 3.4 vCPU-hours."]}}